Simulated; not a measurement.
{"material": "amorphous SiO₂/largely crystalline HfO₂ with an oxide layer of Pb", "family": "dipole layers between amorphous silica and largely crystalline hafnia", "design": {"dopant": "Pb", "codopant": null, "share": 50}, "added_cations_1e14_per_cm2": {"Pb": 7.26}, "method": "Learned potentials made this structure. NEP89 quenched the two films, and PET-MAD relaxed them, and then, with every mass set to 25 u, melted the middle of the stack at 5000 K, held it at 3200 K for 4.5 ps, cooled it to 1400 K in 9 ps and then to 100 K, and relaxed it. r²SCAN at 500 eV (PAW, Γ point, dipole correction) then relaxed it for up to 12 steps, towards 0.12 eV/Å. Atoms tagged 0 stayed where the potentials put them, and those tagged 2 moved as one body. The undoped stacks' and crystalline oxides' values were calculated beforehand in the DFT code, with the same PAW files. A threshold shift is the vacuum step of a blank, which is the same stack with a layer of HfO₂, less this stack's.", "check_against_measurements": "This method missed its check: for six elements, differences between mean shifts were 0.32 V off, where 0.25 was allowed and predicting no change gives 0.44. That supports a large change's direction, and not its size. The other quantities are unchecked. No measured shift was compared for Pb.", "limits": "There is no silicon channel, gate metal or fixed charge, and the layer was put at the interface by hand. The potentials have no explicit long-range electrostatics. PET-MAD's energies favour large dipoles more than r²SCAN's do, so it probably exaggerates differences between layers. The slab's free faces can set its gap. The melt's height is fixed by an assumed volume for each oxide, which the added thickness mostly repeats.", "note": "This is one small glass. Its step scatters from glass to glass by 0.6 to 1.2 V, depending on the layer, so only the mean of many is a prediction. A state's shares are as the DFT code divides it among the atoms, and another division would give other shares.", "zero_of_the_shifts": "The blank only adds HfO₂ to HfO₂, which should shift nothing, yet its vacuum step lies 0.26 ± 0.05 V from that of the stack with no layer, for an unknown cause. So the zero of these shifts is unsure by about that much, and those from the blank were mostly more negative than the measured ones.", "threshold_shift_of_all_cells_V": {"mean": -0.876, "standard_error": 0.071, "cells": 128, "mean_from_the_stack_with_no_layer": -0.611}, "r2SCAN": {"vacuum_step_hafnia_less_silica_eV": -2.006, "slab_gap_eV": 3.286, "highest_filled_state_shares": {"O": 0.71, "Si": 0.01, "Hf": 0.02, "Pb": 0.26}, "lowest_empty_state_shares": {"O": 0.38, "Si": 0.01, "Hf": 0.12, "Pb": 0.49}, "threshold_shift_V": 0.637, "largest_force_left_eV_per_angstrom": 0.085, "dopants": {"Pb": {"effective_coordination_number": 3.65, "oxygen_bond_angstrom": 2.377, "share_of_its_oxygens_on_Si": 0.48, "share_of_its_oxygens_on_Hf": 0.68}}, "Si_O_Si_bridges": 42, "oxygens_on_one_Si": 12, "O_O_bonds": 0}, "structure_from_the_learned_potentials": {"cell_angstrom": [10.5, 10.5, 30.0], "elements": "O O Si O O O O Si Si O O Si O O O Si O O Si Si Si O O Si O O O Si O O Si Si O O O O O Si Si O O O Si Si O O Si O O Si O O O O O O O O O Si O Si Si O O O O Si Si O O Si Hf O O O Hf Hf O O O Hf O Hf O Hf Hf O O Hf Hf O O O O Hf O O O O Hf Hf O Hf Hf O O O O O O O O O Hf Hf Hf Hf O O O O O Hf O O Hf O O O O Hf O O O Hf Hf O O O Hf O O O Pb O O O Pb O Pb O Pb O O O Pb Pb Pb Pb", "tags": "1000101110101100011011011111001100111011010100010001010111100101000010001122121211112122222221222112121221121122111212221221111111121222112212211111111111111111", "positions_angstrom": [[9.953, 3.22, 9.739], [0.514, 7.755, 8.241], [7.578, 5.099, 6.279], [5.448, 2.96, 7.634], [10.06, 1.15, 11.442], [6.96, 9.418, 6.062], [10.097, 6.721, 13.517], [9.15, 4.394, 10.502], [2.672, 0.54, 9.707], [1.35, 4.02, 5.695], [2.703, 2.496, 12.423], [0.034, 3.964, 6.679], [1.356, 1.453, 9.639], [2.602, 0.203, 13.898], [3.249, 5.728, 5.925], [6.077, 6.374, 8.533], [7.47, 6.648, 5.706], [9.768, 5.842, 9.96], [10.317, 1.672, 9.952], [3.808, 7.034, 6.689], [6.121, 3.424, 10.718], [7.557, 4.114, 10.236], [5.039, 7.69, 5.861], [8.75, 0.544, 12.179], [2.161, 6.062, 12.52], [7.792, 10.432, 11.017], [6.155, 1.784, 10.543], [5.276, 7.985, 10.985], [6.71, 7.757, 7.966], [0.316, 5.029, 7.871], [6.508, 0.275, 10.038], [3.311, 1.031, 12.652], [4.504, 6.445, 8.063], [2.979, 3.756, 7.766], [8.174, 1.896, 12.962], [4.807, 1.074, 13.33], [9.464, 4.151, 12.088], [4.164, 3.02, 8.591], [9.203, 3.187, 13.396], [9.224, 9.879, 13.184], [4.05, 3.232, 5.443], [1.888, 6.186, 9.79], [5.555, 2.891, 6.027], [1.08, 7.186, 13.179], [9.461, 0.794, 8.873], [3.743, 1.508, 8.999], [9.966, 0.881, 7.344], [5.574, 9.458, 10.331], [0.534, 10.145, 7.031], [2.902, 4.169, 6.175], [2.411, 9.718, 8.771], [6.056, 6.756, 10.158], [6.595, 4.036, 5.515], [5.892, 3.925, 12.206], [0.008, 2.388, 7.067], [7.246, 7.33, 14.389], [5.63, 8.006, 12.571], [3.705, 7.668, 10.849], [3.138, 0.209, 11.223], [0.559, 6.25, 8.882], [9.084, 4.483, 6.114], [5.751, 8.039, 14.268], [1.488, 8.949, 7.685], [4.806, 3.878, 9.829], [8.576, 0.774, 6.534], [6.12, 1.372, 5.852], [6.996, 5.216, 7.815], [7.029, 0.372, 6.788], [2.305, 6.982, 11.138], [2.605, 8.134, 6.799], [6.599, 0.377, 8.413], [6.583, 7.89, 6.342], [6.632, 2.021, 18.633], [2.775, 8.941, 20.945], [6.456, 5.473, 24.549], [1.536, 0.225, 22.743], [4.122, 3.511, 20.382], [2.648, 8.972, 23.025], [2.473, 0.163, 18.956], [9.313, 3.723, 22.545], [8.182, 3.48, 18.724], [1.958, 5.538, 18.891], [5.788, 9.558, 14.827], [9.414, 3.516, 20.337], [4.013, 1.975, 24.514], [1.572, 8.808, 19.0], [0.061, 0.221, 24.131], [4.066, 0.225, 22.549], [9.262, 1.974, 24.505], [2.65, 1.974, 23.034], [7.897, 5.472, 23.022], [9.26, 5.477, 24.501], [6.457, 8.968, 24.55], [5.219, 1.644, 20.018], [1.204, 1.973, 24.557], [5.312, 0.219, 24.134], [4.064, 3.722, 22.55], [2.419, 5.774, 16.926], [10.3, 9.308, 19.798], [6.783, 3.72, 22.742], [4.29, 7.435, 20.429], [5.311, 7.219, 24.128], [0.419, 4.294, 19.26], [5.311, 3.72, 24.135], [7.899, 1.971, 23.027], [3.0, 3.666, 18.709], [1.193, 8.463, 17.157], [1.534, 3.722, 22.744], [3.167, 5.435, 20.706], [5.672, 3.918, 19.138], [9.311, 7.221, 22.538], [6.784, 0.221, 22.74], [8.456, 5.438, 20.741], [4.538, 7.252, 15.032], [7.163, 5.374, 18.813], [0.059, 3.722, 24.133], [4.415, 0.501, 15.424], [2.647, 5.474, 23.028], [1.203, 5.475, 24.551], [9.315, 0.226, 22.543], [3.538, 9.562, 16.403], [4.061, 7.22, 22.544], [6.456, 1.969, 24.554], [3.837, 0.213, 20.416], [8.003, 2.018, 20.938], [0.716, 6.942, 19.74], [9.01, 0.253, 20.399], [2.868, 2.018, 20.958], [7.759, 0.331, 18.811], [3.343, 2.316, 15.663], [10.384, 1.716, 19.984], [0.058, 7.222, 24.125], [8.078, 8.938, 20.947], [1.53, 7.223, 22.733], [4.014, 8.97, 24.5], [7.897, 8.971, 23.02], [2.812, 7.714, 16.099], [5.163, 9.231, 19.932], [6.781, 7.222, 22.732], [1.205, 8.969, 24.55], [9.33, 7.4, 20.338], [9.263, 8.973, 24.495], [4.012, 5.475, 24.505], [5.834, 6.551, 19.723], [1.311, 2.037, 18.222], [6.802, 5.414, 16.935], [0.032, 2.506, 14.033], [1.173, 8.046, 11.733], [8.44, 7.737, 12.413], [8.318, 7.15, 18.674], [6.116, 2.974, 14.048], [5.694, 1.461, 16.996], [4.312, 4.145, 16.717], [8.297, 4.02, 14.435], [3.148, 7.402, 18.785], [1.715, 7.934, 14.454], [6.631, 8.852, 18.18], [2.041, 3.666, 14.075], [0.547, 0.025, 14.688], [8.609, 5.953, 15.652]]}, "structure_after_r2SCAN": {"cell_angstrom": [10.5, 10.5, 30.0], "elements": "O O Si O O O O Si Si O O Si O O O Si O O Si Si Si O O Si O O O Si O O Si Si O O O O O Si Si O O O Si Si O O Si O O Si O O O O O O O O O Si O Si Si O O O O Si Si O O Si Hf O O O Hf Hf O O O Hf O Hf O Hf Hf O O Hf Hf O O O O Hf O O O O Hf Hf O Hf Hf O O O O O O O O O Hf Hf Hf Hf O O O O O Hf O O Hf O O O O Hf O O O Hf Hf O O O Hf O O O Pb O O O Pb O Pb O Pb O O O Pb Pb Pb Pb", "tags": "1000101110101100011011011111001100111011010100010001010111100101000010001122121211112122222221222112121221121122111212221221111111121222112212211111111111111111", "positions_angstrom": [[9.952, 3.207, 9.734], [0.514, 7.755, 8.241], [7.578, 5.099, 6.279], [5.448, 2.96, 7.634], [10.045, 1.112, 11.433], [6.96, 9.418, 6.062], [10.038, 6.722, 13.387], [9.146, 4.386, 10.483], [2.666, 0.536, 9.688], [1.35, 4.02, 5.695], [2.53, 2.384, 12.299], [0.034, 3.964, 6.679], [1.355, 1.454, 9.632], [2.56, 0.102, 13.828], [3.249, 5.728, 5.925], [6.077, 6.374, 8.533], [7.47, 6.648, 5.706], [9.777, 5.838, 9.962], [10.319, 1.661, 9.953], [3.808, 7.034, 6.689], [6.115, 3.434, 10.706], [7.554, 4.114, 10.218], [5.039, 7.69, 5.861], [8.721, 0.511, 12.146], [2.124, 6.056, 12.422], [7.76, 10.416, 10.981], [6.139, 1.794, 10.538], [5.242, 8.006, 10.916], [6.71, 7.757, 7.966], [0.316, 5.029, 7.871], [6.479, 0.287, 10.023], [3.22, 0.973, 12.589], [4.504, 6.445, 8.063], [2.979, 3.756, 7.766], [8.134, 1.862, 12.913], [4.701, 1.113, 13.287], [9.456, 4.133, 12.064], [4.164, 3.02, 8.591], [9.147, 3.158, 13.348], [9.136, 9.794, 13.111], [4.05, 3.232, 5.443], [1.929, 6.125, 9.706], [5.555, 2.891, 6.027], [1.008, 7.178, 12.999], [9.461, 0.794, 8.873], [3.743, 1.508, 8.999], [9.966, 0.881, 7.344], [5.53, 9.476, 10.276], [0.534, 10.145, 7.031], [2.902, 4.169, 6.175], [2.411, 9.718, 8.771], [6.048, 6.76, 10.152], [6.595, 4.036, 5.515], [5.879, 3.965, 12.181], [0.008, 2.388, 7.067], [7.199, 7.354, 14.272], [5.581, 8.059, 12.497], [3.682, 7.672, 10.778], [3.125, 0.133, 11.182], [0.559, 6.25, 8.882], [9.084, 4.483, 6.114], [5.703, 8.04, 14.165], [1.488, 8.949, 7.685], [4.799, 3.889, 9.82], [8.576, 0.774, 6.534], [6.12, 1.372, 5.852], [6.996, 5.216, 7.815], [7.029, 0.372, 6.788], [2.301, 6.954, 11.038], [2.605, 8.134, 6.799], [6.599, 0.377, 8.413], [6.583, 7.89, 6.342], [6.367, 2.067, 18.341], [2.383, 8.992, 20.417], [6.078, 5.509, 24.025], [1.159, 0.261, 22.219], [3.752, 3.54, 19.903], [2.27, 9.008, 22.5], [2.071, 0.251, 18.461], [8.936, 3.759, 22.02], [7.854, 3.536, 18.241], [1.585, 5.565, 18.433], [5.728, 9.539, 14.793], [9.086, 3.544, 19.831], [3.636, 2.011, 23.989], [1.215, 8.881, 18.517], [-0.316, 0.258, 23.606], [3.689, 0.262, 22.025], [8.884, 2.01, 23.98], [2.273, 2.011, 22.509], [7.52, 5.508, 22.497], [8.883, 5.514, 23.976], [6.079, 9.004, 24.025], [4.857, 1.704, 19.636], [0.827, 2.009, 24.033], [4.934, 0.255, 23.61], [3.686, 3.758, 22.025], [2.095, 5.766, 16.492], [9.909, 9.336, 19.205], [6.405, 3.756, 22.218], [3.936, 7.5, 19.903], [4.933, 7.256, 23.603], [0.039, 4.361, 18.756], [4.934, 3.757, 23.61], [7.522, 2.008, 22.502], [2.625, 3.69, 18.251], [0.954, 8.64, 16.628], [1.156, 3.759, 22.219], [2.775, 5.489, 20.216], [5.318, 3.95, 18.674], [8.934, 7.258, 22.014], [6.406, 0.257, 22.215], [8.078, 5.479, 20.245], [4.462, 7.236, 14.879], [6.808, 5.419, 18.341], [-0.319, 3.759, 23.608], [4.223, 0.482, 15.274], [2.27, 5.51, 22.503], [0.826, 5.511, 24.027], [8.938, 0.262, 22.018], [3.54, 9.471, 16.347], [3.684, 7.256, 22.019], [6.079, 2.005, 24.029], [3.459, 0.27, 19.899], [7.597, 2.047, 20.39], [0.357, 7.009, 19.208], [8.685, 0.278, 19.874], [2.48, 2.061, 20.454], [7.451, 0.344, 18.303], [2.991, 2.183, 15.614], [10.028, 1.763, 19.489], [-0.319, 7.258, 23.6], [7.733, 8.976, 20.44], [1.153, 7.259, 22.208], [3.636, 9.006, 23.975], [7.52, 9.007, 22.495], [2.729, 7.692, 15.887], [4.77, 9.287, 19.4], [6.404, 7.258, 22.208], [0.828, 9.005, 24.025], [8.956, 7.443, 19.805], [8.885, 9.009, 23.97], [3.634, 5.511, 23.98], [5.431, 6.562, 19.21], [0.988, 2.108, 17.604], [6.538, 5.404, 16.457], [-0.048, 2.515, 14.027], [1.103, 7.992, 11.535], [8.372, 7.722, 12.254], [7.966, 7.164, 18.154], [6.109, 3.022, 14.032], [5.444, 1.471, 16.708], [4.021, 4.124, 16.343], [8.211, 4.0, 14.352], [2.796, 7.448, 18.244], [1.674, 8.017, 14.198], [6.219, 8.975, 17.514], [1.884, 3.618, 13.894], [0.494, -0.274, 14.664], [8.533, 5.965, 15.496]]}, "run_times": ["melt and quench of 2 cells with the learned potential PET-MAD, 64 runs (160 atoms): 1,930 to 5,071 s each on 4 vCPUs (AMD EPYC, Intel Xeon).", "r²SCAN relaxation, 128 runs (160 atoms): 90 to 915 s each on 16 vCPUs (AMD EPYC, Intel Xeon).", "HSE06 single point, 4 runs (160 atoms): 415 to 471 s each on 16 vCPUs (AMD EPYC)."]}